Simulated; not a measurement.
{"formula": "Y2InTe4", "space_group": "Fd-3m", "property": "plasma frequency and Fermi velocity", "method": {"name": "r²SCAN+rVV10", "program": "The DFT code and BoltzTraP2 26.3.1", "known_error": "In our tests on 28 metals, its plasma frequencies missed the measured ones by 13% in the median and were mostly too high, most of all in the magnets Fe and FeSn, at 1.7 and 2.6 times the measured."}, "notes": ["BoltzTraP2 interpolated the bands from 56 irreducible k-points. The sums over the Fermi surface are at 300 K, without spin–orbit coupling. The plasma frequency is Drude's, unscreened. All electrons are taken to have one mean free path λ, which isn't calculated. Correlations that make electrons heavier are left out."], "values": {"plasma_frequency_eV": 2.36, "rms_fermi_velocity_1e5_m_per_s": 4.79, "resistivity_times_mean_free_path_1e-16_ohm_m2": 43.7}, "structure": {"origin_choice": 2, "cell": {"a": 12.641}, "sites": [["Y", "16c", 0, 0, 0], ["In", "8b", 0.375, 0.375, 0.375], ["Te", "32e", 0.2427, 0.2427, 0.2427]], "relaxed_in": "r²SCAN+rVV10", "starting_structure": "a calculated one from the Alexandria database"}, "ground_state": {"method": "r²SCAN+rVV10", "program": "dft", "energy_above_hull_meV_per_atom": 81, "magnetic_order": "none"}, "notes_on_the_results": {"notes": ["On their own k-mesh, these sums have 0.33 states per eV and atom at the Fermi level."]}, "run_times": {"this_property": ["r²SCAN+rVV10 single point with band energies, 5 runs (14 atoms, 5×5×5 k-mesh): from 7 s (bands at 16 k-points) to 34 s (bands at 320 k-points) on 16 vCPUs, summing to 91 s.", "BoltzTraP2, band interpolation and Boltzmann transport, 3 runs (14 atoms, 4 bands): from 2 s (16 irreducible k-points) to 3 s (56 irreducible k-points) on 4 vCPUs (AMD EPYC), summing to 7 s.", "Together these used 25 vCPU-minutes."]}}